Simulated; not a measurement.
{"title": "Selective deposition: a molecule's loss from a full layer of hexyne [3-hexyne] on TiN(111), with a full layer of O in the places of the next N, and H on one O in three, by heat", "notation": "A star marks what is bound to the surface. Where an atom or a bond is called the face's, it may be the layer's.", "scope": "Only a few sorts of loss were searched, and “the by-product” is whatever leaves the layer. The molecule's going back as it came isn't among them. No other isomer of what leaves was searched.", "series": [{"series": "Selective deposition: a molecule's loss from a layer of hexyne [3-hexyne] on each surface, by heat", "what_changes": "the surface"}, {"series": "Selective deposition: a molecule's loss from a layer of each inhibitor on TiN(111), with a full layer of O in the places of the next N, and H on one O in three, by heat", "what_changes": "the inhibitor"}], "method": {"slab": "The slab was cut from the bulk crystal, with 7 atomic layers, of which 4 are Ti. The lowest 3 are held at the bulk's places. A held layer of O covers its back. Its pattern was then repeated in a wider cell. It carries a layer of C₆H₁₁ from hexyne, held by C–O bonds, in place of some of the face's H (hexyne + H* → C₆H₁₁*), with 5 in the cell, or 3.1 per nm². Learned potentials proposed that packing, and it's full by our own criterion. For each sort of loss up to three molecules were tried, from the half that the potential finds better held (or the nearest pairs, for a disulfide), and the easiest is given. A weaker one may go sooner, and the last ones later. For this record DFT relaxed all but the 84 held atoms of the slab's 276 (Ti₈₄C₃₀H₅₇N₆₃O₄₂), in a periodic cell of 13.69 by 13.69 Å at 120° (1.62 nm²) that is 30 Å high.", "dft": "Plane-wave PAW DFT, with a cutoff of 540 eV (around which the plane waves fade out), a 2×2 mesh of k-points shifted from Γ by 0.5 and 0.5 of a step, Gaussian smearing of 0.2 eV and a dipole correction. Each gas is one molecule in a box, at the same cutoff. Structures were converged on r²SCAN+rVV10's own forces, to 0.03 eV/Å unless a doubt says otherwise, by our optimiser, in which a learned potential only chooses the next point. Each energy is then a single point with a search for lower electronic states, magnetic ones included. The values in optB88-vdW, rev-vdW-DF2 and RPBE are such single points on r²SCAN+rVV10's structures, and not those methods' own minima or saddles. RPBE has no dispersion term, so can put a state that dispersion binds, as it does a large adsorbed molecule, far too high.", "search_for_reactions": "The sorts of reaction were chosen by rule, from the molecule's groups and the face's sites. Each was searched with the potential PET-MAD (PET-MAD-S 1.6, learned from r²SCAN without spin), with D3(BJ) added, from many conformers at a few sites of each kind, by climbing from half-made bonds and by driving them. DFT followed the likeliest paths of the likeliest sorts, going by their tops and by how firmly their products are held. A product is its own path's, and a lower one may lie at another site. A saddle has a negative curvature in DFT, and was followed down on both sides. No barrier was searched for between the layer and a path's own start. A lower path, or another reaction altogether, may exist.", "warnings": "The optimiser's points go through the program's interface for dynamics, which can warn of a trajectory's energy whenever the search jumps to an unrelated structure. A real change of electronic state at a given structure shows against its single point, and is then listed as a doubt.", "states": "All of these are r²SCAN+rVV10's, unless a key names another method. An atom's number is its place in the cell, and a bonded neighbour is any atom within about 1.3 times the sum of the covalent radii, which at a saddle can be a mere contact. Energies count from the surface before the step, with any arriving gas far away. An imaginary wavenumber is from DFT's curvature along a direction that the optimiser's model gave, so its size is a lower limit. Where a molecule has no bound empty level, its LUMO is a state of its box. The dipole is the whole cell's, and is positive where its positive end is on top. Lists of vibrations hold the other atoms still, and so can give a smaller imaginary one. Positions are those of the molecule and the atoms that hold it, with the vacuum along +z."}, "known_errors": ["This method's transition states missed our check against measurements: r²SCAN+rVV10 put 18 of 19, mostly of small molecules on silicon and metals, lower against the gas than experiments do, and was off by 0.38 eV on average (76% of their mean size, or 3.7 decades in a rate at 250 °C), and rev-vdW-DF2 by 0.30 eV (59%). A second check judged r²SCAN+rVV10's mean errors by pass marks that we fixed beforehand. Its measurements are mostly of small molecules, and its desorptions mostly of weakly bound ones, near 200 K. The 55 free-energy barriers to desorption from metals were 22% off, mostly too high, which passes, but is no better than guessing one value for all (rev-vdW-DF2 was 30% off, mostly too low, and misses). Without Au and Ag r²SCAN+rVV10's error is 32%, which would miss. The 31 on bare oxides and graphite were 18% off, which passes (rev-vdW-DF2 was 29% off, and misses). The 20 prefactors of desorption were 1.5 decades off, mostly too high, which only just passes, but is no better than guessing one value for all. The 16 free-energy barriers to a first reaction on metals were 26% off, mostly too low, which misses (rev-vdW-DF2 was 26% off, mostly too low, and misses). The 14 free-energy barriers to a layer's decomposition on metals were 51% off, mostly too high, which misses, and is no better than guessing one value for all (rev-vdW-DF2 was 50% off, and misses). The worst was four times too high, in a perfect layer that left its fragments no free site, and 3 more layers gave no value. The 10 chances that a precursor reacts at a collision were 4.2 decades off, too high in 8, which misses, and is no better than guessing one value for all (rev-vdW-DF2 was 4.0 decades off, too high in 8, and misses). About half of those references are our estimates from the dose that saturates a face, whereas the calculation is for its best site. The 12 chances that H₂ or CH₄ reacts at a collision with a metal were 1.6 decades off, too high in 12, which passes (rev-vdW-DF2 was 1.0 decades off, too high in 10, and passes). The 43 full layers' densities were 27% off, which misses. On metals the outcome was right for 42 of 43 molecules that react on heating, and 18 of 27 that leave whole, which misses. Another 5 of its slowest cases hadn't ended. No rate was checked for a precursor of Mo, Ru or Hf, on a native oxide, or for any precursor on a layer.", "Outside the rates, energies are electronic ones, extrapolated to no smearing, with no zero-point, thermal or entropy terms and no spin–orbit coupling. They hold for this slab and coverage, and the slab's size wasn't varied for this case.", "The layer is one small, perfect patch, and its neighbours' rearranging adds noise to every energy. A molecule beside a gap, a step or an earlier loss may go much sooner. One that has made further bonds to the face or to its neighbours, which this layer leaves out, may go much later.", "These are calculated steps on ideal slabs, and no forecast of whether or where a film grows, even where the methods agree. A rule that we built on such steps called 22 of 50 published cases of selective deposition rightly (44%), where always saying “no selectivity” gets 25.", "Our oxidised TiN ends in a closed, ordered layer, in which each O is bonded to three Ti, with no terminal OH or open Ti. In r²SCAN+rVV10 at 250 °C, eight inhibitors reacted 3 to 26 decades more slowly on it than on our amorphous TiO₂, so a real, disordered oxide on TiN may be far more reactive."], "doubts": ["The full, ordered layer is an idealised ending.", "The C₆H₁₂O that leaves is the enol. The ketone wasn't searched, and may leave sooner.", "Some of these results are doubtful; see the notes after them."], "reactions": [{"sort": "leaving with a proton of the face's", "equation": "C₆H₁₁O* + H* → C₆H₁₂O", "reacting_bonds": {"where_the_path's_search_began": "with the proton of an OH bonded to three Ti, for the third molecule that was tried", "bonds_to_form": ["H155–O158"], "bonds_to_break": ["O151–H155"], "bonds_free_to_break_or_stay": ["O158–Ti131", "O158–Ti135", "O158–Ti142"]}, "outcome": "One saddle was found on the path.", "values": [{"quantity": "energy of the highest saddle, from the surface before it", "eV": {"r²SCAN+rVV10": 1.77, "optB88-vdW": 1.67, "rev-vdW-DF2": 1.62, "RPBE": 1.3}, "agreement": "The slab's 3 methods with dispersion agree on the sign, and span 0.15 eV, or 8% of r²SCAN+rVV10's value. RPBE, without dispersion, has the same sign as r²SCAN+rVV10."}, {"quantity": "reaction energy with all the products on the surface, from the surface before it", "eV": {"r²SCAN+rVV10": 1.56, "optB88-vdW": 1.44, "rev-vdW-DF2": 1.43, "RPBE": 0.9}, "agreement": "The slab's 3 methods with dispersion agree on the sign, and span 0.13 eV, or 8% of r²SCAN+rVV10's value. RPBE, without dispersion, has the same sign as r²SCAN+rVV10."}, {"quantity": "reaction energy with the by-product in the gas, from the surface before it", "eV": {"r²SCAN+rVV10": 2.71, "optB88-vdW": 2.8, "rev-vdW-DF2": 2.47, "RPBE": -0.1}, "agreement": "The slab's 3 methods with dispersion agree on the sign, and span 0.33 eV, or 12% of r²SCAN+rVV10's value. RPBE, without dispersion, has the opposite sign to r²SCAN+rVV10."}, {"quantity": "desorption energy of the by-product, which includes the surface's relaxation afterwards, with no barrier searched for", "eV": {"r²SCAN+rVV10": 1.15, "optB88-vdW": 1.36, "rev-vdW-DF2": 1.05, "RPBE": -1.0}, "agreement": "The slab's 3 methods with dispersion agree on the sign, and span 0.31 eV, or 27% of r²SCAN+rVV10's value. RPBE, without dispersion, has the opposite sign to r²SCAN+rVV10."}], "states": [{"state": "the path's start", "is": "a minimum", "energy_eV": 0.08, "lengths_Å": {"H155–O158": 3.07, "O151–H155": 0.97, "O158–Ti131": 2.16, "O158–Ti135": 2.18, "O158–Ti142": 2.22}}, {"state": "the saddle", "is": "a saddle", "energy_eV": 1.77, "lengths_Å": {"H155–O158": 1.18, "O151–H155": 1.29, "O158–Ti131": 2.24, "O158–Ti135": 2.98, "O158–Ti142": 2.41}, "angles_deg": {"O151–H155–O158": 153, "Ti131–O158–H155": 67, "Ti135–O158–H155": 138, "Ti142–O158–H155": 99}, "imaginary_wavenumber_per_cm": 1036, "bonded_neighbours_Å": {"Ti131": "O170 1.95, O151 2.06, O158 2.24, N109 2.02, N114 2.07, N121 2.12, H155 2.08", "Ti135": "O166 1.97, O154 1.97, N123 1.99, N114 2.11, N106 2.11", "Ti142": "O148 1.96, O164 1.96, O158 2.41, N119 2.05, N121 2.10, N106 2.15", "O151": "Ti139 2.04, Ti131 2.06, Ti141 2.07", "H155": "O158 1.18, Ti131 2.08", "O158": "H155 1.18, C195 1.43, Ti131 2.24, Ti142 2.41"}, "bader_charges_e": {"Ti131": 1.88, "Ti135": 1.88, "Ti142": 1.93, "O151": -1.29, "H155": 0.62, "O158": -1.28}, "work_function_eV": 3.59, "dipole_e_Å": 2.09}, {"state": "the path's end", "is": "a minimum", "energy_eV": 1.56, "lengths_Å": {"H155–O158": 0.99, "O151–H155": 2.35, "O158–Ti131": 2.41, "O158–Ti135": 3.02, "O158–Ti142": 2.58}, "bonded_neighbours_Å": {"Ti131": "O170 1.94, O151 1.97, O158 2.41, N109 2.05, N121 2.13, N114 2.14", "Ti135": "O154 1.96, O166 1.97, N123 1.98, N114 2.10, N106 2.12", "Ti142": "O148 1.95, O164 1.99, N119 1.99, N106 2.10, N121 2.11", "O151": "Ti141 1.94, Ti131 1.97, Ti139 1.99", "H155": "O158 0.99", "O158": "H155 0.99, C195 1.43, Ti131 2.41"}, "bader_charges_e": {"Ti131": 1.9, "Ti135": 1.88, "Ti142": 1.87, "O151": -1.22, "H155": 0.62, "O158": -1.24}, "work_function_eV": 3.51, "dipole_e_Å": 2.16}, {"state": "the surface after the step", "is": "a minimum", "bonded_neighbours_Å": {"Ti131": "O170 1.95, O151 1.95, N109 2.06, N121 2.11, N114 2.13", "Ti135": "O154 1.96, O166 1.97, N123 2.05, N114 2.11, N106 2.13", "Ti142": "O148 1.95, O164 1.95, N119 2.05, N121 2.11, N106 2.12", "O151": "Ti131 1.95, Ti141 1.97, Ti139 1.98"}, "bader_charges_e": {"Ti131": 1.75, "Ti135": 1.75, "Ti142": 1.76, "O151": -1.22}, "work_function_eV": 3.81, "dipole_e_Å": 1.89}, {"state": "the leaving gas", "is": "a molecule of C₆H₁₂O", "lengths_Å": {"H155–O158": 0.96}, "bonded_neighbours_Å": {"H155": "O158 0.96", "O158": "H155 0.96, C195 1.37"}, "bader_charges_e": {"H155": 0.57, "O158": -1.15}, "homo_lumo_gap_eV": {"r²SCAN+rVV10": 5.04}}], "vibrations_at_its_top": {"method": "r²SCAN+rVV10, harmonic, with imaginary wavenumbers written as negative", "moving_atoms": "C6H12O3", "zero_point_energy_less_the_reactants_eV": -0.14, "wavenumbers_per_cm": [3159, 3149, 3136, 3099, 3096, 3089, 3035, 3027, 3023, 3023, 2976, 1691, 1639, 1496, 1493, 1490, 1480, 1472, 1462, 1402, 1394, 1371, 1344, 1306, 1294, 1288, 1245, 1156, 1117, 1094, 1079, 1063, 1056, 978, 933, 872, 818, 776, 756, 672, 619, 536, 498, 487, 464, 440, 388, 377, 360, 335, 279, 260, 233, 191, 188, 163, 150, 132, 112, 86, 79, 41, -1030]}, "positions_Å": {"the saddle": "N106 0.65 11.29 13.07; N109 -4.24 9.61 13.05; N114 -1.28 9.03 13.05; N119 -0.33 14.11 13.08; N121 -2.26 11.85 13.08; N123 1.63 8.46 13.05; Ti131 -2.65 10.09 14.20; Ti135 0.41 9.52 14.21; Ti139 -3.57 13.00 14.22; Ti141 -5.54 10.73 14.32; Ti142 -0.66 12.49 14.28; O148 0.97 12.95 15.25; O151 -3.84 11.32 15.34; O154 0.02 7.89 15.24; H155 -2.68 11.28 15.90; O158 -1.54 10.97 15.93; O164 -1.97 13.58 15.26; O166 1.95 10.17 15.25; O170 -2.93 8.46 15.23; H192 -2.02 12.64 17.81; C193 0.63 9.23 18.06; C194 -0.86 9.37 17.73; C195 -1.32 10.73 17.32; C196 -1.64 11.70 18.19; C197 -1.50 11.52 19.68; C198 -1.79 12.78 20.48; H199 1.26 9.47 17.21; H200 0.84 8.20 18.35; H201 0.92 9.88 18.88; H202 -1.43 9.11 18.63; H203 -1.14 8.65 16.97; H204 -2.18 10.73 20.01; H205 -0.50 11.16 19.92; H206 -1.06 13.57 20.25; H207 -1.73 12.58 21.55; H208 -2.78 13.17 20.26", "the surface after the step": "N106 0.66 11.29 13.05; N109 -4.22 9.61 13.05; N114 -1.30 9.04 13.06; N119 -0.32 14.10 13.06; N121 -2.27 11.85 13.05; N123 1.62 8.47 13.05; Ti131 -2.66 10.16 14.26; Ti135 0.36 9.56 14.25; Ti139 -3.53 12.95 14.26; Ti141 -5.54 10.73 14.32; Ti142 -0.64 12.46 14.24; O148 0.97 12.95 15.23; O151 -3.90 11.28 15.25; O154 0.01 7.91 15.26; O164 -1.93 13.52 15.25; O166 1.94 10.17 15.26; O170 -2.92 8.49 15.24"}}], "notes_on_the_results": {"doubts": ["The step C₆H₁₁O* + H* → C₆H₁₂O uses up a cell's 2 remaining acidic H, so by itself it can take at most 2 of its 5 molecules, and only thins the layer.", "The layer is crowded, in that its weakest molecule gains up to 0.3 eV less than a lone one in r²SCAN+rVV10. Any one molecule's loss can relieve that, so a fast loss may only thin the layer.", "This layer's loss to H₂ begins with a plain C–O scission, over a far lower top. That wasn't searched as a loss by heat, so the layer may go far sooner than this."]}, "run_times": ["r²SCAN+rVV10 relaxation, with the learned potential PET-MAD choosing the steps (276 atoms): 144 s on 32 vCPUs (AMD EPYC).", "r²SCAN+rVV10 single point, with a search for lower electronic states, 4 runs (276 atoms): 941 to 1,509 s each on 32 vCPUs (AMD EPYC, Intel Xeon).", "search for the step's paths with the learned potential PET-MAD and D3(BJ) (276 atoms): 5,812 s on 32 vCPUs (AMD EPYC).", "r²SCAN+rVV10 search for saddles and their ends in the DFT code, with the learned potential PET-MAD choosing the steps (276 atoms): 3,334 s on 32 vCPUs (AMD EPYC).", "r²SCAN+rVV10 relaxation, with the learned potential PET-MAD choosing the steps (257 atoms): 360 s on 16 vCPUs (AMD EPYC).", "r²SCAN+rVV10 single point, with a search for lower electronic states (257 atoms): 1,973 s on 16 vCPUs (AMD EPYC).", "r²SCAN+rVV10 relaxation of a molecule in the DFT code, with the learned potential PET-MAD choosing the steps (19 atoms): 28 s on 8 vCPUs (AMD EPYC).", "r²SCAN+rVV10 single point of a molecule in the DFT code, with a search for lower electronic states (19 atoms): 61 s on 8 vCPUs (AMD EPYC).", "rev-vdW-DF2 single point of a molecule in the DFT code, with a search for lower electronic states (19 atoms): 34 s on 8 vCPUs (Intel Xeon).", "optB88-vdW single point of a molecule in the DFT code, with a search for lower electronic states (19 atoms): 33 s on 8 vCPUs (Intel Xeon).", "RPBE single point of a molecule in the DFT code, with a search for lower electronic states (19 atoms): 19 s on 8 vCPUs (Intel Xeon).", "rev-vdW-DF2 single point, with a search for lower electronic states (276 atoms): 557 s on 32 vCPUs (AMD EPYC).", "optB88-vdW single point, with a search for lower electronic states (276 atoms): 554 s on 32 vCPUs (AMD EPYC).", "RPBE single point, with a search for lower electronic states (276 atoms): 1,185 s on 32 vCPUs (Intel Xeon).", "rev-vdW-DF2 single points on 3 structures in the DFT code, with a search for lower electronic states (276 atoms): 2,008 s on 32 vCPUs (AMD EPYC).", "optB88-vdW single points on 3 structures in the DFT code, with a search for lower electronic states (276 atoms): 3,787 s on 32 vCPUs (Intel Xeon).", "RPBE single points on 3 structures in the DFT code, with a search for lower electronic states (276 atoms): 1,588 s on 32 vCPUs (AMD EPYC).", "r²SCAN+rVV10 force constants by finite differences in the DFT code, 10 runs (276 atoms): 2,500 to 6,411 s each on 32 vCPUs (AMD EPYC, Intel Xeon).", "r²SCAN+rVV10 force constants by finite differences in the DFT code (257 atoms): 586 s on 16 vCPUs (AMD EPYC).", "r²SCAN+rVV10 force constants by finite differences in the DFT code (19 atoms): 653 s on 8 vCPUs (AMD EPYC)."]}